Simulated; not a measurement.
{"formula": "Ba3Ga2ZrO8", "space_group": "P-3m1", "property": "orbital make-up of the electronic states", "method": {"name": "r²SCAN, with Löwdin's projections of the states", "program": "our DFT code", "known_error": "In our tests on 61 crystals, our DFT code and VASP agreed within 0.05 eV on a centre and 1 point on a share nine times in ten, but another choice of orbitals often changes a share by 10 to 60% of itself, and typically moves a centre by 0.1 eV, or by 0.3 for an early metal's d and 0.7 for a metal's p."}, "notes": ["Our DFT code projects the states on free atoms' orbitals, made orthogonal by Löwdin's method, and our own script averages over energy, so counts and shares are approximate.", "A shell's centre is the mean energy of the middle 80% of its filled states, over all its element's atoms, and its marks are the means around their 10% and 90% points. Its count includes its share of the bonds, so a formally empty shell has one too.", "What a shell has below the lowest energy that is counted, as in the 2s bands of N, O and F, is left out, so its count can be short.", "Energies are from the valence-band top, and states are counted down to −12 eV, or −17 for Ba 5p and Ga 4s. A shell may have gaps between its marks, so its centre is a mean and needn't be a level. Weight in a distant band can pull a mark far out, and the centre too.", "The shares of the highest filled and the lowest empty state are means over any states that are degenerate with them. Those within 0.3 eV can differ, since a flatter band nearby can outweigh that state.", "The rest of the states lies in shells that aren't named, such as most elements' outer s, or in no orbital, as between the atoms. At the lowest empty state it is so large that the named shells are a poor description. Most metals' empty p shells aren't projected on, so their neighbours' counts and shares take in part of that weight.", "The empty d shell of Ba is projected on for the shares, and not for the counts.", "The d shell of Ba is wide enough to take in part of the neighbours' states, so its weight in the filled states can be too high.", "These states are calculated without spin–orbit coupling, which would split Ba 5p.", "The remaining notes are on the crystal's structure and ground state.", "The gap in r²SCAN is typically 20 to 30% too narrow, by our tests."], "values": {"filled_shells": {"Ba 5p": {"electrons_per_atom": 5.9, "centre_eV": -10.84, "lower_mark_eV": -11.4, "upper_mark_eV": -9.6}, "Ga 4s": {"electrons_per_atom": 0.5, "centre_eV": -5.38, "lower_mark_eV": -7.2, "upper_mark_eV": -3.4}, "Ga 4p": {"electrons_per_atom": 0.8, "centre_eV": -3.04, "lower_mark_eV": -6.4, "upper_mark_eV": -1.3}, "Zr 4d": {"electrons_per_atom": 1.9, "centre_eV": -3.29, "lower_mark_eV": -5.9, "upper_mark_eV": -2.0}, "O 2p": {"electrons_per_atom": 5.1, "centre_eV": -1.89, "lower_mark_eV": -4.3, "upper_mark_eV": -0.5}}, "shares_within_0.3_eV_of_the_valence_band_top_percent": {"O 2p": 92, "Ba 5d": 5, "Ga 4p": 1, "the rest": 3}, "shares_within_0.3_eV_of_the_conduction_band_bottom_percent": {"Zr 4d": 61, "Ba 5d": 16, "O 2p": 12, "Ga 4p": 4, "the rest": 7}, "shares_of_the_highest_filled_state_percent": {"O 2p": 95, "Ba 5d": 3, "the rest": 2}, "shares_of_the_lowest_empty_state_percent": {"Zr 4d": 24, "Ba 5d": 12, "O 2p": 8, "Ga 4p": 6, "Ga 4s": 1, "the rest": 49}}, "structure": {"cell": {"a": 5.83, "c": 7.465}, "sites": [["Ba", "1a", 0, 0, 0], ["Ba", "2d", "1/3", "2/3", 0.3352], ["Ga", "2d", "1/3", "2/3", 0.7774], ["Zr", "1b", 0, 0, 0.5], ["O", "2d", "1/3", "2/3", 0.0143], ["O", "6i", 0.1661, 0.8339, 0.6682]], "relaxed_in": "r²SCAN", "starting_structure": "a calculated one from the Alexandria database"}, "ground_state": {"method": "r²SCAN", "program": "our DFT code", "energy_above_hull_meV_per_atom": 44, "magnetic_order": "none"}, "notes_on_the_results": {"notes": ["The highest energy at which Ba 5p holds most of the states is −10.28 eV, and the next band begins 4.35 eV above that."]}, "run_times": {"this_property": ["Our DFT code, r²SCAN single point with density of states, 2 runs (14 atoms, 100 k-points, 968-point k-mesh for the density of states): 12 to 15 s each on 16 vCPUs (AMD EPYC).", "Of these, the runs added for the analysis of the shells (methods run: r²SCAN) used 3.2 vCPU-minutes.", "Of these, the runs added for the analysis of the band edges (methods run: r²SCAN) used 4.0 vCPU-minutes.", "A calculation may also rest on runs that weren't added for it."]}}